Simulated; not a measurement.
{"formula": "CaCuAl6", "space_group": "P4/mmm", "property": "plasma frequency and Fermi velocity", "method": {"name": "r²SCAN", "program": "The DFT code and BoltzTraP2 26.3.1", "known_error": "In our tests on 28 metals, its plasma frequencies missed the measured ones by 13% in the median and were mostly too high, most of all in the magnets Fe and FeSn, at 1.7 and 2.6 times the measured."}, "notes": ["BoltzTraP2 interpolated the bands from 354 irreducible k-points. The sums over the Fermi surface are at 300 K, without spin–orbit coupling. The plasma frequency is Drude's, unscreened. All electrons are taken to have one mean free path λ, which isn't calculated. Correlations that make electrons heavier are left out."], "values": {"plasma_frequency_eV": 4.46, "rms_fermi_velocity_1e5_m_per_s": 8.9, "resistivity_times_mean_free_path_1e-16_ohm_m2": 23.2, "lowest_plasma_frequency_eV": 3.76, "highest_plasma_frequency_eV": 4.77, "resistivity_times_mean_free_path_along_best_axis_1e-16_ohm_m2": 21.1, "resistivity_times_mean_free_path_along_worst_axis_1e-16_ohm_m2": 28.9}, "structure": {"cell": {"a": 4.177, "c": 8.58}, "sites": [["Ca", "1a", 0, 0, 0], ["Cu", "1b", 0, 0, 0.5], ["Al", "2h", 0.5, 0.5, 0.1491], ["Al", "4i", 0, 0.5, 0.3365]], "relaxed_in": "r²SCAN", "starting_structure": "a calculated one from the Alexandria database"}, "ground_state": {"method": "r²SCAN", "program": "dft", "energy_above_hull_meV_per_atom": 14, "magnetic_order": "none"}, "notes_on_the_results": {"notes": ["The plasma frequency is 4.77 eV in the ab plane and 3.76 along c, with a root mean square of 4.46. On their own k-mesh, these sums have 0.18 states per eV and atom at the Fermi level.", "The resistivity times λ is 21.1 × 10⁻¹⁶ Ω m² in the ab plane and 28.9 along c, with a harmonic mean of 23.2."]}, "run_times": {"this_property": ["r²SCAN single point with band energies, 2 runs (8 atoms, 294 k-points): 9 s (bands at 140 k-points) and 10 s (bands at 60 k-points) on 4 vCPUs (AMD EPYC).", "r²SCAN single point with band energies, 3 runs (8 atoms, 294 k-points): from 7 s (bands at 354 k-points) to 9 s (bands at 320 k-points) on 16 vCPUs (AMD EPYC), summing to 23 s.", "BoltzTraP2, band interpolation and Boltzmann transport, 3 runs (8 atoms, 4 bands): from 9 s (60 irreducible k-points) to 9 s (354 irreducible k-points) on 4 vCPUs (AMD EPYC), summing to 27 s.", "Together these used 9.2 vCPU-minutes."]}}